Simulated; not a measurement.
{"formula": "SrMo2O2(P2O7)2", "space_group": "P2_1/c", "property": "lattice thermal conductivity", "of": {"temperature_K": 600}, "method": {"name": "the phonons' Boltzmann equation with three-phonon, four-phonon and isotope scattering but none by spins, and wave-like tunnelling between branches, on forces from r²SCAN+U", "program": "The DFT code, phono3py 4.13 and FourPhonon 1.3, with our own scripts for the force constants", "known_error": "In our test of r²SCAN near 300 K on 7 crystals with such strongly damped phonons, it was typically a factor of 1.4 from the measured value, and mostly too low. None of those was a metal or a magnet, or held hydrogen."}, "notes": ["The crystal is taken as perfectly ordered, and any mixing of its elements on one kind of site, as in a solid solution, would usually lower the conductivity, and greatly if their masses differ widely.", "The conductivity is a mean over directions, for the perfect lattice as it is at 0 K, whether or not that survives to this temperature.", "The force constants were fitted to the forces in 70 randomly displaced supercells, with Born charges found by perturbation theory with PBEsol+U, on the crystal as relaxed in that, with a U of 4.38 eV on Mo.", "The forces are those of the antiferromagnetic state that was calculated, at 0 K. Heat that the spins carry is left out, and so is their scattering of phonons. That scattering would lower the lattice's part, above all where the spins are disordered. In our test at 300 K, MnF₂, MnO and MnTe, and NiO and Fe₂O₃ with a U, came out at 0.7 to 1.4 times their measured conductivities, but Cr₂O₃ at 3.4 times.", "The strongest bonds set the cubic forces' share, which says little of a loosely held atom.", "The carriers' medians are weighted by the heat that each mode carries, and that of the free path needn't be the product of the other two. These medians follow whichever modes still carry the heat, so more scattering can raise them.", "Branches are counted from the lowest at each wavevector.", "The phonons' mesh has 105 wavevectors, and a listed mode's share of the heat is that of all its equivalent wavevectors together. The modes nearest Γ also stand for the longer waves that the mesh misses, so their shares, and those of the lowest frequencies, depend on the mesh. The four-phonon rates are sampled at random, so the lifetime and share of a mode that is scattered mostly that way can be far off.", "Tunnelling between branches is in the conductivity, and is left out of the shares of the heat and of the medians.", "An element's sites are numbered in the order in which the structure lists them.", "The heat capacity and the diffusivity too are the vibrations' alone.", "Wavevectors q are in the reciprocal axes of the conventional cell.", "The remaining notes are on the crystal's structure and ground state.", "The gap in r²SCAN+U may be too narrow, but a U on Mo or W can also open a gap in a crystal that is really a metal.", "r²SCAN+U can choose the wrong magnetic order, or give one to a crystal that really has none.", "A U can give moments to a compound with one d electron that really has none, as it does the metal SrVO₃, and VO₂, whose ions really pair."], "caution": "Some of these results are doubtful; see the notes after them.", "structure": {"cell": {"a": 7.956, "b": 7.76, "c": 12.309, "beta": 129.27}, "sites": [["Sr", "2a", 0, 0, 0], ["Mo", "4e", 0.3909, 0.2187, 0.8373], ["P", "4e", 0.038, 0.615, 0.2138], ["P", "4e", 0.3456, 0.0981, 0.5638], ["O", "4e", 0.0823, 0.1506, 0.2284], ["O", "4e", 0.0988, 0.7308, 0.6743], ["O", "4e", 0.1372, 0.0048, 0.4312], ["O", "4e", 0.2206, 0.0124, 0.8118], ["O", "4e", 0.2773, 0.2046, 0.6349], ["O", "4e", 0.369, 0.6214, 0.585], ["O", "4e", 0.4289, 0.2202, 0.5106], ["O", "4e", 0.4953, 0.0406, 0.3385]], "relaxed_in": "r²SCAN+U (U = 2.7 eV on Mo)", "starting_structure": "a calculated one from the Materials Project"}, "values": {"conductivity_W_per_m_K": 1.1, "conductivity_by_axis_W_per_m_K": {"a": 1.1, "b": 1.1, "c": 1.2}, "isotopically_pure_conductivity_W_per_m_K": 1.1, "conductivity_in_100_nm_grains_W_per_m_K": 1.1, "conductivity_by_axis_within_one_100_nm_grain_W_per_m_K": {"a": 1.1, "b": 1.1, "c": 1.2}, "frequency_below_which_heat_is_carried_in_100_nm_grains_cm-1": {"50%": 59, "90%": 331}, "percent_of_heat_by_the_lowest_three_branches_in_100_nm_grains": 58, "lattice_thermal_diffusivity_mm2_per_s": 0.41, "isochoric_heat_capacity_MJ_per_m3_K": 2.78, "heat_carriers": {"median_free_path_nm": 4.9, "median_speed_km_per_s": 2.7, "median_lifetime_ps": 1.8, "percent_of_heat_capacity_that_carries_half_the_heat": 0.48}, "frequency_below_which_heat_is_carried_cm-1": {"50%": 55, "90%": 302}, "percent_of_heat_by_frequency_cm-1": {"0 to 100": 73, "100 to 200": 13, "200 to 300": 4, "300 to 400": 3, "400 to 500": 1, "500 to 600": 2, "over 600": 4}, "percent_of_heat_by_branch": {"1": 25, "2": 22, "3": 15, "4": 2, "5": 3, "6": 1, "7 to 138": 33}, "modes_that_carry_the_most_heat": [{"branch": 2, "at": "q = (0, 1/7, 0)", "equivalent_wavevectors": 2, "frequency_cm-1": 24, "speed_km_per_s": 3.7, "lifetime_ps": 11, "percent_of_heat": 4.2}, {"branch": 1, "at": "q = (1/5, 0, 0)", "equivalent_wavevectors": 2, "frequency_cm-1": 32, "speed_km_per_s": 2.9, "lifetime_ps": 8.4, "percent_of_heat": 4.0}, {"branch": 3, "at": "q = (0, 1/7, 0)", "equivalent_wavevectors": 2, "frequency_cm-1": 38, "speed_km_per_s": 5.7, "lifetime_ps": 4.2, "percent_of_heat": 3.9}, {"branch": 3, "at": "q = (1/5, 0, 0)", "equivalent_wavevectors": 2, "frequency_cm-1": 53, "speed_km_per_s": 4.4, "lifetime_ps": 3.5, "percent_of_heat": 3.9}, {"branch": 1, "at": "q = (1/5, 1/7, 0)", "equivalent_wavevectors": 4, "frequency_cm-1": 34, "speed_km_per_s": 2.8, "lifetime_ps": 4.7, "percent_of_heat": 3.3}, {"branch": 1, "at": "q = (0, 0, 1/3)", "equivalent_wavevectors": 2, "frequency_cm-1": 34, "speed_km_per_s": 3.0, "lifetime_ps": 6.3, "percent_of_heat": 3.2}, {"branch": 1, "at": "q = (0, 1/7, 1/3)", "equivalent_wavevectors": 4, "frequency_cm-1": 34, "speed_km_per_s": 2.8, "lifetime_ps": 4.4, "percent_of_heat": 3.2}, {"branch": 2, "at": "q = (1/5, 1/7, −1/3)", "equivalent_wavevectors": 4, "frequency_cm-1": 41, "speed_km_per_s": 3.5, "lifetime_ps": 3.1, "percent_of_heat": 3.1}], "heat_capacity_weighted_anharmonic_linewidth_percent_of_frequency": 5.7, "that_linewidth_without_four_phonon_scattering_percent": 3.1, "cubic_forces_at_classical_thermal_displacements_percent_of_harmonic": 19, "four_phonon_percent_of_heat_carrying_phonons_scattering": 34, "tunnelling_percent_of_conductivity": 55}, "ground_state": {"method": "r²SCAN+U", "program": "dft", "energy_above_hull_meV_per_atom": 0, "magnetic_order": "antiferromagnetic"}, "notes_on_the_results": {"notes": ["The conductivity would be 31% higher without four-phonon scattering, and unchanged in the relaxation-time approximation.", "Our own correction for the longest sound waves, which phono3py's mesh samples poorly, gives 8% of the conductivity.", "The grains' walls are taken to scatter every phonon. The conductivity in grains includes 0.62 W/(m K) of tunnelling, which was calculated again with the walls' scattering added to the modes' widths. The values by axis within one grain include tunnelling.", "Tunnelling isn't calculated again for the mean values without four-phonon scattering and with one isotope of each element, but is held at 0.62 W/(m K).", "By the fitted force constants, the lowest optical mode at Γ is 50 cm⁻¹, with 90% of its kinetic energy on O (32% on O7 and 17% on O8) and 10% on P; and the lowest mode of the waves that double the cell, at q = (0, 0, 1/2), is 49 cm⁻¹, with 39% of its kinetic energy on O, 28% on Mo, 17% on P and 16% on Sr. A mode can be low because its atoms are heavy, so these shares needn't show which atom is held most loosely.", "At 600 K its phonons are strongly damped. Heat then also shifts their frequencies, which is left out, and can change the value by a third or more.", "A separate calculation of its harmonic spectrum, by frozen waves, found no imaginary mode at its own wavevectors."]}, "run_times": {"this_property": ["Drawing of randomly displaced supercells: 9 s on 4 vCPUs (AMD EPYC).", "r²SCAN+U single point, 74 runs (spin-polarised): from 25 s (138 atoms, 2 k-points) to 2.5 min (230 atoms, 4 k-points) on 16 vCPUs, summing to 81 min.", "PBEsol+U single point, 3 runs (46 atoms, spin-polarised): from 36 s (3×3×3 k-mesh) to 68 s (72 k-points) on 16 vCPUs (AMD EPYC), summing to 2.4 min.", "PBEsol+U search for the lowest filling of the orbitals (46 atoms, 4 k-points, spin-polarised, light settings): 58 s on 4 vCPUs (AMD EPYC).", "PBEsol+U relaxation (46 atoms, 3×3×3 k-mesh, spin-polarised, 9 steps): 79 s on 16 vCPUs (AMD EPYC).", "PBEsol+U single point with band energies, 2 runs (46 atoms, 72 k-points, spin-polarised): 2.1 min (bands at 54 k-points) and 2.2 min (bands at 37 k-points) on 16 vCPUs (AMD EPYC).", "PBEsol+U DFPT permittivity and Born charges with their ground state (46 atoms, 36 k-points, further k-points of its own for the field's response, spin-polarised): 3.2 min on 16 vCPUs (AMD EPYC).", "phono3py and FourPhonon, phonon Boltzmann transport with three-phonon scattering and randomly sampled four-phonon processes, after a fit of force constants to given forces (46 atoms, 105 three-phonon q-points): 20 min on 16 vCPUs (Intel Xeon).", "Together these used 30 vCPU-hours."]}}